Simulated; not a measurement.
{"formula": "CePt", "space_group": "Cmcm", "property": "relaxed structure and ground state", "method": {"name": "revPBE+D3", "program": "dft", "in_general": "The crystal is relaxed with density functional theory in a plane-wave PAW code, using revPBE+D3, with spin. That is revPBE, a GGA functional, with the D3(BJ) correction for dispersion forces. DFT starts from a learned potential's guess (PET-MAD or PET-OMat) where that lies near the starting structure, and from the starting structure too where the guess goes far. A few collinear magnetic orders are tried wherever a moment survives, and the relaxation keeps the starting symmetry unless such an order lowers it. All this is at 0 K, for perfectly ordered crystals, without zero-point energy, spin–orbit coupling or a Hubbard U."}, "notes": ["Ce's 4f electrons are in the valence. Functionals often place such levels poorly, and we haven't tested revPBE+D3 on them."], "caution": "Some of these results are doubtful; see the notes after them.", "values": {"volume_Å3_per_atom": 22.39, "density_g_per_cm3": 12.43, "formation_energy_eV_per_atom": -0.886, "band_gap_eV": 0.0, "magnetic_order": "ferromagnetic", "net_spin_moment_μB_per_formula_unit": 0.48, "largest_atomic_spin_moment_μB": 0.42}, "structure": {"cell": {"a": 3.759, "b": 10.892, "c": 4.374}, "sites": [["Ce", "4c", 0, 0.1378, 0.25], ["Pt", "4c", 0, 0.4056, 0.25]], "relaxed_in": "revPBE+D3", "starting_structure": "a measured one from the Crystallography Open Database", "before_relaxation": {"space_group": "Cmcm", "cell": {"a": 3.884, "b": 10.845, "c": 4.516}, "sites": [["Ce", "4c", 0, 0.1362, 0.25], ["Pt", "4c", 0, 0.414, 0.25]]}}, "measured": ["Measured at an unlisted temperature: a = 3.884 Å, b = 10.845 Å and c = 4.516 Å (Blanco et al., Journal of Magnetism and Magnetic Materials 108, 51, 1992; COD 1539783). The relaxed volume is 5.9% smaller. In the measured cell, the relaxed fractional coordinates put every atom within 0.10 Å of its measured place. One Pt atom's 2 nearest Pt in the measured crystal lie at a mean of 2.93 Å, and in the relaxed one the same atoms lie at a mean of 3.00 Å. Either the calculation or the measurement may be at fault, since published coordinates are often much less sure than the cell."], "notes_on_the_results": {"notes": ["Relaxed CePt: space group Cmcm, 4 atoms in the primitive cell, 22.39 Å³ per atom, 12.43 g/cm³", "Neighbours: Ce has 7 Pt (5 at 2.92 and 2 at 3.15 Å) and 8 Ce (2 at 3.71, 2 at 3.76 and 4 at 3.78 Å). Pt has 7 Ce (5 at 2.92 and 2 at 3.15 Å) and 2 Pt at 3.00 Å.", "Formation energy: −0.886 eV per atom, from fcc Ce (space group Fm-3m) and fcc Pt (space group Fm-3m).", "Magnetism: undecided, since the lowest states are too close to rank with confidence. One has opposed spins and no net moment, and the results here are for another, which is ferromagnetic, with a net moment of 0.48 μB per formula unit (μ₀M = 0.125 T). The moments within atomic spheres, whose radii are about 0.4 of each atom's shortest bond and so grow with it, are Ce 0.42 μB. DFT often gives a metal weak moments that the real one lacks, so these may not be real.", "This is the lowest state found from ten collinear starts. On the structure relaxed from parallel spins, rougher runs with fewer k-points give the states these energies in meV per Ce, by the share of Ce–Ce pairs that are opposed: parallel, 0; all at 3.71 Å and half at 5.76 Å, +2.5; half at 3.71 Å and half at 5.76 Å (0.2 μB on Ce), +4.2; half at 3.71 Å and all at 5.76 Å (0.2 μB on Ce), +4.4. With the full k-points, and relaxed only where that promised a gain, the best other state lies 1.7 meV per Ce higher. The list leaves out the state without moments, which lies at +5.2.", "Band gap (revPBE+D3): none, so it is a metal. The density of states at the Fermi level, averaged over about 0.1 eV, is 2.36 per eV per atom. Its spin polarisation is 49%, in favour of the majority spin."]}, "run_times": {"this_calculation": ["revPBE+D3 single point, 12 runs: from 4 s (4 atoms, 420 k-points, light settings) to 4.3 min (8 atoms, 210 k-points, spin-polarised, light settings) on 4 vCPUs, summing to 17 min.", "revPBE+D3 single point, 3 runs (8 atoms, spin-polarised): from 46 s (210 k-points, light settings) to 2.0 min (1,170 k-points) on 16 vCPUs, summing to 3.6 min.", "revPBE+D3 relaxation, 2 runs (4 atoms, 400 k-points, spin-polarised, 6 steps): 69 s to 3.4 min each on 4 vCPUs.", "revPBE+D3 relaxation (4 atoms, 2,340 k-points, spin-polarised, 7 steps): 95 s on 16 vCPUs (AMD EPYC).", "revPBE+D3 single point with band energies (4 atoms, 2,340 k-points, bands at 369 k-points, spin-polarised): 57 s on 16 vCPUs (AMD EPYC).", "s-dftd3, D3 dispersion energies at several volumes (4 atoms): 2 s on 4 vCPUs (AMD EPYC).", "Together these used 3.1 vCPU-hours."]}}